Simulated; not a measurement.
{"formula": "Y6P5", "space_group": "C2/m", "property": "orbital make-up of the electronic states", "method": {"name": "r²SCAN, with Löwdin's projections of the states", "program": "our DFT code", "known_error": "In our tests on 61 crystals, our DFT code and VASP agreed within 0.05 eV on a centre and 1 point on a share nine times in ten, but another choice of orbitals often changes a share by 10 to 60% of itself, and typically moves a centre by 0.1 eV, or by 0.3 for an early metal's d and 0.7 for a metal's p."}, "notes": ["Our DFT code projects the states on free atoms' orbitals, made orthogonal by Löwdin's method, and our own script averages over energy, so counts and shares are approximate.", "A shell's centre is the mean energy of the middle 80% of its filled states, over all its element's atoms, and its marks are the means around their 10% and 90% points. Its count includes its share of the bonds, so a formally empty shell has one too.", "Energies are from the Fermi level, and states are counted down to −17 eV. A shell may have gaps between its marks, so its centre is a mean and needn't be a level. Weight in a distant band can pull a mark far out, and the centre too.", "Densities of states are of both spins, and are converged to about 5%, except beside narrow peaks and in dips. Those at the Fermi level are averaged over about 0.1 eV, so beside a steep edge they take in its tail.", "The rest of the states lies in shells that aren't named, such as most elements' outer s, or in no orbital, as between the atoms. Most metals' empty p shells aren't projected on, so their neighbours' counts and shares take in part of that weight.", "The d shell of Y is wide enough to take in part of the neighbours' states, so its weight in the filled states and at the Fermi level can be too high."], "structure": {"cell": {"a": 6.915, "b": 11.961, "c": 6.917, "beta": 109.46}, "sites": [["Y", "4i", 0.2438, 0, 0.7553], ["Y", "8j", 0.245, 0.1705, 0.2472], ["P", "2a", 0, 0, 0], ["P", "4g", 0, 0.3342, 0], ["P", "4h", 0, 0.1667, 0.5]], "relaxed_in": "r²SCAN", "starting_structure": "a calculated one from the Alexandria database"}, "values": {"filled_shells": {"Y 4d": {"electrons_per_atom": 2.0, "centre_eV": null, "lower_mark_eV": null, "upper_mark_eV": -0.4}, "P 3p": {"electrons_per_atom": 4.0, "centre_eV": -2.86, "lower_mark_eV": -4.1, "upper_mark_eV": -1.9}}, "states_at_the_fermi_level_per_eV_per_atom": 0.24, "mean_states_per_eV_per_atom_in_ranges_from_the_fermi_level": {"−1.5 to 0 eV": 0.19, "−0.3 to 0 eV": 0.21, "0 to 0.3 eV": 0.28, "0 to 1.5 eV": 0.39}, "shares_at_the_fermi_level_percent": {"Y 4d": 85, "P 3p": 8, "the rest": 7}, "states_at_the_fermi_level_per_eV_per_atom_of_its_element": {"Y 4d": 0.37, "P 3p": 0.042}}, "ground_state": {"method": "r²SCAN", "program": "our DFT code", "energy_above_hull_meV_per_atom": 0, "magnetic_order": "none"}, "notes_on_the_results": {"notes": ["Part of Y 4d lies far down, among the s bands, which pull its lower mark down to −8.5 eV, and can pull its centre too, which comes out at −2.90 eV, so neither is given as a value.", "Within 1.5 eV of the Fermi level the density of states, per eV and atom and averaged over about 0.1 eV, is highest (0.85) at −0.40 eV. It stays above half of that from −0.53 to −0.28 eV. Unaveraged, it is under 0.002, as in a gap or a very light band, from about −1.29 to −0.79 eV."]}, "run_times": {"this_property": ["Our DFT code, r²SCAN single point with density of states (11 atoms, 6×6×6 k-mesh, 1,440-point k-mesh for the density of states): 44 s on 16 vCPUs (AMD EPYC)."]}}